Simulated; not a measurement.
{"formula": "P2Se3", "space_group": "P2_1/c", "property": "one free layer's structure and bands, and the energy to peel it off the crystal", "method": {"name": "r²SCAN+rVV10, with HSE06 for the gap that is marked so", "program": "dft", "known_error": "In our tests its exfoliation energies lay within the wide scatter of measurements for three crystals and 35% under the one measurement for a fourth, the gaps of 11 monolayers were on average a fifth narrower than tunnelling spectra give on a substrate (which itself narrows them), and the ionisation energies of three dichalcogenides were within 0.15 eV of the usual values on a substrate, so that with the narrow gaps their affinities came out 0.4 to 0.6 eV too large, while wide-gap BN's ionisation energy was 1.5 eV too small. Those tests were all without HSE06."}, "notes": ["X lies along the layer's a, and Y along its b.", "The layer's values leave out spin–orbit coupling.", "The shortest contact between the crystal's layers is Se–Se.", "The layer was relaxed with about 14 Å of vacuum between its images, keeping its symmetry, and wasn't tested for distortions or unstable vibrations. Its cell is converged to about 0.3% by its stress, with any steps made between relaxations in fixed cells.", "The space group and the ground state are the bulk crystal's, as are the sizes of the errors in the later notes, though their warnings about the method hold for the layer too.", "The remaining notes are on the crystal's structure and ground state.", "The gap in r²SCAN+rVV10 is typically 20 to 30% too narrow, by our tests."], "caution": "Some of these results are doubtful; see the notes after them.", "values": {"exfoliation_energy_meV_per_Å2": 17.7, "exfoliation_energy_meV_per_atom": 90, "layer_band_gap_eV": 2.25, "layer_gap_is_direct": false, "layer_least_direct_gap_eV": 2.37, "layer_valence_top_at": "a point 0.4 of the way from Γ to X", "layer_conduction_bottom_at": "Γ", "layer_band_gap_hse06_eV": 2.85, "layer_ionisation_energy_eV": 5.8, "layer_electron_affinity_eV": 3.55, "layer_magnetic_order": "none", "layer_thickness_between_outermost_nuclei_Å": 2.68, "layer_strain_when_freed_percent": {"least": -0.9, "greatest": 2.9}, "layer_spacing_in_the_crystal_Å": 4.98, "shortest_contact_between_layers_Å": 3.39}, "structure": {"free_layer": {"layer_group_in_its_standard_setting": "pm2_1n", "cell": {"a": 4.546, "b": 11.383, "gamma": 90.0}, "columns": ["element", "x", "y", "height_Å"], "atoms": [["P", 0.1069, 0.3583, -0.608], ["P", 0.1069, 0.6417, -0.608], ["P", 0.6069, 0.1417, 0.608], ["P", 0.6069, 0.8583, 0.608], ["Se", 0.4276, 0.2183, -1.339], ["Se", 0.4276, 0.7817, -1.339], ["Se", 0.891, 0.0, -0.405], ["Se", 0.391, 0.5, 0.405], ["Se", 0.9276, 0.2817, 1.339], ["Se", 0.9276, 0.7183, 1.339]], "relaxed_in": "r²SCAN+rVV10"}, "bulk_crystal": {"cell": {"a": 4.422, "b": 9.961, "c": 12.255, "beta": 110.57}, "sites": [["P", "4e", 0.0948, 0.1793, 0.4884], ["P", "4e", 0.3672, 0.2015, 0.7689], ["Se", "4e", 0.1653, 0.6272, 0.5941], ["Se", "4e", 0.2782, 0.0997, 0.3477], ["Se", "4e", 0.5197, 0.2065, 0.1239]], "relaxed_in": "r²SCAN+rVV10", "starting_structure": "a guess, made by putting other elements into another crystal's structure, and relaxing or resizing it with learned potentials"}}, "ground_state": {"method": "r²SCAN+rVV10", "program": "dft", "energy_above_hull_meV_per_atom": 0, "magnetic_order": "none"}, "notes_on_the_results": {"notes": ["Where the edges lie is less sure than the gap, since other valleys may come close.", "In HSE06, by the DFT code, at the same positions and without spin–orbit coupling, the layer's gap is 2.85 eV, indirect by 0.14 eV. The crystal's gap in HSE06 is 2.48 eV.", "The remaining notes are on the crystal's structure and ground state.", "Only estimates put some other structures of this formula higher, so one may still be lower. They rest on stored DFT results in the DFT code's r²SCAN and the DFT code's r²SCAN+rVV10, shifted by a fit to the scale of the DFT code's r²SCAN+rVV10. Only the shift depends on structures that a learned potential relaxed."]}, "run_times": {"this_property": ["r²SCAN+rVV10 single point, 3 runs: from 16 s (10 atoms, 10 k-points, cell with vacuum) to 19 s (20 atoms, 30 k-points) on 4 vCPUs (AMD EPYC), summing to 51 s.", "r²SCAN+rVV10 single point, 9 runs (20 atoms, 30 k-points): 5 to 12 s each on 16 vCPUs (AMD EPYC), summing to 86 s.", "r²SCAN+rVV10 relaxation in a fixed cell, 6 runs (10 atoms, 10 k-points, cell with vacuum): from 10 s (5 steps) to 14 s (6 steps) on 16 vCPUs (AMD EPYC), summing to 68 s.", "r²SCAN+rVV10 single point with band energies, 2 runs (10 atoms, 10 k-points, cell with vacuum): 14 s (bands at 33 k-points) and 15 s (bands at 35 k-points) on 16 vCPUs (AMD EPYC).", "HSE06 single point with band energies (10 atoms, 10 k-points, bands at 6 k-points, cell with vacuum): 22 s on 32 vCPUs (AMD EPYC).", "HSE06 single point with band energies (20 atoms, 20 k-points, bands at 3 k-points): 31 s on 16 vCPUs (AMD EPYC).", "Together these used 72 vCPU-minutes."]}}